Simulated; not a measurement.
{"formula": "C6H17BClN", "space_group": "P2_1", "property": "Bader charges", "method": {"name": "r²SCAN+rVV10, with Bader's analysis of the density", "program": "our DFT code", "known_error": "In our tests on over 100 crystals, our DFT code's and VASP's mean charges of an element differed by 0.01 e in the median, and by about 0.3 e at most, in perchlorates, where our DFT code's match a calculation with all the electrons."}, "notes": ["Sites are numbered by element in the order of the structure's list, and are given only where an element's atoms differ by 0.05 e or more.", "A Bader charge is not an oxidation state: in a salt it's usually smaller, and in an alloy it also counts how the atoms share the space.", "Our own script averages the atoms' charges, and gives any maximum of the density on a bond between two like atoms of a non-metal or metalloid to those atoms.", "The remaining notes are on the crystal's structure and ground state.", "In a crystal of molecules, the gap in r²SCAN+rVV10 was typically 35 to 45% narrower than by G₀W₀ in our tests."], "values": {"mean_charges_e": {"C": 0.12, "H": -0.04, "B": 1.99, "N": -1.22, "Cl": -0.74}, "charges_of_unlike_sites_e": {"C1": -0.03, "C2": 0.26, "C3": -0.03, "C4": 0.27, "C5": 0.27, "C6": -0.02, "H1": 0.02, "H2": 0.02, "H3": 0.04, "H4": 0.04, "H5": 0.04, "H6": 0.02, "H7": 0.02, "H8": 0.05, "H9": 0.04, "H10": 0.05, "H11": 0.05, "H12": 0.04, "H13": -0.65, "H14": 0.02, "H15": 0.05, "H16": 0.02, "H17": -0.64}, "mean_basin_volumes_Å3": {"C": 8.6, "H": 6.4, "B": 2.6, "N": 8.1, "Cl": 30.7}}, "structure": {"cell": {"a": 6.027, "b": 10.487, "c": 6.926, "beta": 112.43}, "sites": [["C", "2a", 0.0117, 0, 0.3669], ["C", "2a", 0.0367, 0.9078, 0.5421], ["C", "2a", 0.0489, 0.1254, 0.836], ["C", "2a", 0.2065, 0.8521, 0.9074], ["C", "2a", 0.2643, 0.072, 0.8012], ["C", "2a", 0.4013, 0.8597, 0.1236], ["H", "2a", 0.0527, 0.5931, 0.6073], ["H", "2a", 0.0271, 0.0835, 0.9716], ["H", "2a", 0.0627, 0.8106, 0.4985], ["H", "2a", 0.0328, 0.8803, 0.909], ["H", "2a", 0.1187, 0.6141, 0.2994], ["H", "2a", 0.0797, 0.2273, 0.8683], ["H", "2a", 0.1218, 0.4623, 0.7777], ["H", "2a", 0.1251, 0.4086, 0.4226], ["H", "2a", 0.1794, 0.0126, 0.3445], ["H", "2a", 0.1881, 0.7545, 0.8488], ["H", "2a", 0.2955, 0.1222, 0.676], ["H", "2a", 0.3477, 0.8028, 0.2305], ["H", "2a", 0.3414, 0.4254, 0.114], ["H", "2a", 0.4323, 0.9568, 0.1847], ["H", "2a", 0.4261, 0.0832, 0.9417], ["H", "2a", 0.4298, 0.3216, 0.874], ["H", "2a", 0.4908, 0.4612, 0.421], ["B", "2a", 0.4987, 0.9006, 0.7225], ["N", "2a", 0.2481, 0.9328, 0.7441], ["Cl", "2a", 0.4864, 0.2249, 0.3341]], "relaxed_in": "r²SCAN+rVV10", "starting_structure": "a measured one from the Crystallography Open Database"}, "ground_state": {"method": "r²SCAN+rVV10", "program": "our DFT code", "energy_above_hull_meV_per_atom": 116, "magnetic_order": "none"}, "notes_on_the_results": {"notes": ["The remaining notes are on the crystal's structure and ground state.", "Its volume ends 7% smaller than in the measured structure from which it began. The calculation leaves out thermal and zero-point expansion."]}, "run_times": {"this_property": ["Our DFT code, r²SCAN+rVV10 single point with Bader charges (52 atoms, 90 k-points): 25 s on 16 vCPUs (Intel Xeon)."]}}